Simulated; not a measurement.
{"formula": "La2Au4Al3Si", "space_group": "P-4m2", "property": "optical response and colour of a metal", "method": {"name": "r²SCAN", "program": "dft", "known_error": "In our tests on 21 metals, its reflectance near 633 nm missed the measured one by 4 percentage points in the median, but by 19 to 28 in copper, TiN and AuAl₂, and in an earlier test by 38 in VN."}, "notes": ["The spectrum is that of independent particles, without local fields or spin–orbit coupling. The free electrons' damping isn't calculated, but taken as 0.1 eV. The transitions between bands are smeared by 0.1 eV, and their lifetimes, which would smooth peaks and dips, are left out.", "A reflectance is a flat surface's at normal incidence, and the colour is that of its mirror reflection in daylight. They and ε are means over polarisations. The film is free-standing and has that mean ε, and the sunlight is AM1.5G. The sphere is far smaller than the wavelength, and a value for a range is a mean over photon energy. The dip is the lowest clear local minimum from 390 to 750 nm, and its place is only rough.", "r²SCAN puts the filled d bands of Au too high, so any transitions from them begin too low, in a true metal by some tenths of an eV. r²SCAN misplaces the f levels of La, so the transitions from or to them are unreliable.", "The lowest plasmon is taken as the first energy at which ε₁ rises through zero with an ε₂ under 2, or under 5 if that zero is sharp. The strongest peak of energy loss can lie far higher. Over 8 eV ε₁ often grazes zero, so the plasmon can be many eV wide, and another zero could have counted. Its energy hasn't been tested against measurement."], "values": {"unscreened_plasma_energy_of_free_electrons_eV": 4.78, "least_unscreened_plasma_energy_over_polarisations_eV": 3.36, "polarisation_of_plasmon_and_onset": "across c", "lowest_plasmon_eV": 12.78, "interband_onset_eV": null, "reflectance_percent": {"450 nm": 52, "550 nm": 55, "633 nm": 50, "650 nm": 50}, "permittivity_at_633_nm": {"ε1": 0.28, "ε2": 17}, "dip_in_reflectance": {"wavelength_nm": 630, "reflectance_percent": 50}, "interband_ε2": {"0.5 eV": 57, "0.75 eV": 31, "1 eV": 27, "1.25 eV": 19, "1.5 eV": 17, "2 eV": 17, "3 eV": 8.5, "5 eV": 7.6}, "colour_CIELAB": {"L*": 78, "a*": -4, "b*": 1, "C*": 4}, "sunlight_absorbed_by_an_opaque_piece_percent": 41, "daylight_through_a_10_nm_film_percent": 25, "width_of_hyperbolic_range_eV": 0.0, "absorption_of_a_small_sphere_in_water_um2_per_um3": {"400 to 700 nm": 19, "700 to 1350 nm": 7.0}, "mean_interband_ε2_from_800_to_2500_nm": 27}, "structure": {"cell": {"a": 4.445, "c": 10.358}, "sites": [["La", "2g", 0, 0.5, 0.254], ["Au", "1a", 0, 0, 0], ["Au", "1b", 0.5, 0.5, 0], ["Au", "2g", 0, 0.5, 0.6233], ["Al", "1c", 0.5, 0.5, 0.5], ["Al", "2g", 0, 0.5, 0.8705], ["Si", "1d", 0, 0, 0.5]], "relaxed_in": "r²SCAN", "starting_structure": "a calculated one from the Alexandria database"}, "ground_state": {"method": "r²SCAN", "program": "dft", "energy_above_hull_meV_per_atom": 40, "magnetic_order": "none"}, "notes_on_the_results": {"notes": ["The free electrons' plasma energy is 4.78 eV (5.4 across c and 3.4 along c). The plasmon is given for light polarised across c, where the crystal conducts best. That polarisation's ε₁ first rises through zero at 3.27 eV, but with an ε₂ of 8.4 that is too damped to count as a plasmon. The lowest zero that is sharp, or has little loss, is the plasmon at 12.78 eV.", "Up to 8 eV, the mean ε₂ of the transitions between bands has a local peak of 10 at 3.8 eV. For light polarised across c, the ε₂ of the transitions between bands is already over 1 at 0.3 eV, the lowest energy that is looked at, so no onset is given. A clear window, in which it stays under 1 just above the plasmon, is looked for only where the plasmon lies under 5 eV.", "At 633 nm, by axis, ε is −0.28 + 20i across c and 1.4 + 12i along c. Depending on the polarisation, it reflects 54% across c and 43% along c, a contrast of 11 points.", "The absorption of a small sphere of it in water has no strong, clear peak between 0.5 and 5 eV, but rises to 68 μm² per μm³ by 5 eV. The sphere's plasmon needs ε₁ near −3.5 and a small ε₂.", "From 1.88 eV to 3.27 eV, ε₁ is negative for one polarisation and positive for another, and that is the widest of several such stretches. But to count as hyperbolic it has to be larger in size than ε₂ in both, and no such range is 0.05 eV wide. Within that stretch it comes nearest at 3.08 eV, where ε is −2.1 + 7.8i across c and 2.4 + 9.3i along c."]}, "run_times": {"this_property": ["r²SCAN single point with independent-particle optics (10 atoms, 294 k-points, 147-point k-mesh for the optics, 141 bands, k·p interpolation between the k-points): 86 s on 4 vCPUs (AMD EPYC)."]}}